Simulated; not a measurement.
{"formula": "AgP4N7", "space_group": "Pmn2_1", "property": "band gap", "method": {"name": "HSE06, without phonons or spin–orbit coupling, but for the values that name the coupling", "program": "dft", "known_error": "In our tests on crystals other than halides to which it gave 4 to 6 eV, HSE06 missed 14 measured band gaps by 0.4 eV on average, nearly always too narrow, and 28 edges of absorption by as much, either way."}, "structure": {"cell": {"a": 12.067, "b": 4.918, "c": 4.631}, "sites": [["Ag", "2a", 0, 0.1547, 0], ["P", "4b", 0.1181, 0.6698, 0.4258], ["P", "4b", 0.2484, 0.8224, 0.8999], ["N", "2a", 0, 0.7578, 0.31], ["N", "4b", 0.1335, 0.7461, 0.7592], ["N", "4b", 0.1448, 0.3593, 0.3454], ["N", "4b", 0.2171, 0.8707, 0.2564]], "relaxed_in": "r²SCAN", "starting_structure": "a calculated one from the Alexandria database"}, "values": {"band_gap_eV": 4.69, "gap_type": "direct", "valence_top_at": "Γ", "conduction_bottom_at": "Γ", "least_direct_gap_eV": 4.69, "band_gap_with_spin_orbit_eV": 4.67}, "ground_state": {"method": "r²SCAN", "program": "dft", "energy_above_hull_meV_per_atom": 36, "band_gap_eV": 3.57, "magnetic_order": "none"}, "notes_on_the_results": {"notes": ["The gap with spin–orbit coupling is HSE06's, less the 0.02 eV that the coupling takes from the gap in r²SCAN on this structure."]}, "run_times": {"this_property": ["HSE06 single point with band energies (24 atoms, 18 k-points, bands at 8 k-points): 18 s on 16 vCPUs (AMD EPYC).", "r²SCAN+SOC single point with band energies (24 atoms, 32 k-points, with a search for the band edges over many further k-points): 54 s on 16 vCPUs (AMD EPYC).", "Together these used 19 vCPU-minutes.", "Of these, the runs added for a study of the band edges with spin–orbit coupling (methods run: r²SCAN+SOC) used 14 vCPU-minutes.", "A calculation may also rest on runs that weren't added for it."]}}